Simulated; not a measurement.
{"material": "amorphous Er₀.₆Nb₀.₄O₁.₉ on GaN", "family": "amorphous insulators on GaN and silicon carbide", "design": {"channel": "GaN", "host": "Er", "guest": "Nb", "share": 0.4, "nitrogen": 0}, "what": "band alignment of amorphous Er₀.₆Nb₀.₄O₁.₉ on GaN(0001)", "method": "The line-up is the mean of 10 stacks in r²SCAN, and the insulator's edges are the median of 6 vibrating cells in dielectric-dependent PBE0. All were quenched with the learned potential PET-MAD. The channel's edges are HSE06's, with spin–orbit coupling. The code is our DFT code, but for the channel's lattice and spin–orbit shift and the permittivity, which are VASP's. The interfaces are abrupt, with no interlayer. A stack has a gap if r²SCAN gives it over 0.3 eV at its one k-point. The others are averaged in, and the barriers are unsound if they are the majority. The optical permittivity is from r²SCAN in VASP.", "check_against_measurements": {"summary": "Barriers for holes were compared with 18 photoemission values from three groups, mostly of simple oxides on GaN. A change of insulator within one group's values was 0.63 eV off, against 1.03 eV for predicting no change, but among the metal oxides alone it was hardly better than predicting no change. Barriers for electrons failed the same check (1.6 eV off, no better than no change), and oxynitrides, the interface's own dipole and the other properties are unchecked.", "properties": {"barrier for holes": {"bar": "missed, with an error in a change of 0.63 eV, where 0.5 was allowed and predicting no change gives 1.03", "least_change_taken_as_resolved": "0.65 eV"}}, "failed": {"barrier for electrons": "an error in a change of 1.63 eV, against a bar of 0.50 and 1.60 for predicting no change"}}, "known_limit": "Against 12 measured cases on GaN and SiC, ten of this method's conduction edges were within about 0.8 eV, as often high as low. MgO's was about 3 eV too low, and that of an oxide of Al and Ti 1.5 eV too high. So a change in the barrier for electrons between insulators was no better than predicting none. Where our DFT code holds a lanthanide's 4f shell in the core, it uses pslibrary's PAW files with an added f projector. That projector was set by agreement with VASP, so a repeat in VASP isn't wholly independent.", "caveats": ["The learned potential treated Er as Y. DFT has Er with its 4f shell in the core, so the edges leave out any 4f levels.", "By our own rule, a cell is partly crystallised if its cations' strongest Bragg peak is over half a perfect crystal's. Glassy ones have 0.15 to 0.4 of it, and some lie between.", "The hybrid's gaps of these glasses can miss those of real films by about 2 eV either way. Silica's is 9.9 eV against a measured 8.9 (Afanas'ev and Stesmans, 2000), and MgO's barriers on GaN are 2.3 eV for holes and 0.1 for electrons, against a measured 1.2 and 2.8 (Supardan and colleagues, 2019)."], "percent_of_stacks_with_a_gap": 100.0, "channel_gap_ev": 3.154, "values": {"electron_barrier_ev": 1.147, "hole_barrier_ev": 1.068, "insulator_gap_ev": 5.37, "density_g_cm3": 6.762, "optical_permittivity": 4.037}, "standard_errors_of_sampling": {"electron_barrier_ev": 0.144, "hole_barrier_ev": 0.127, "insulator_gap_ev": 0.124, "density_g_cm3": 0.118, "optical_permittivity": 0.069}, "partly_crystallised_but_counted_with_the_rest": {"stacks": "0 of 10", "cells_of_the_glass": "0 of 6"}, "definitions": "The barrier for holes is the channel's valence edge less the insulator's, and that for electrons is the insulator's conduction edge less the channel's. By our own rule, the glass's valence edge passes over one filled level for every 20 anions, which in oxides usually puts it 0.2 to 0.7 eV under the highest, and with nitrogen can put it further. Its conduction edge passes over up to as many empty levels that are spread over fewer than ten atoms.", "run_times": ["r²SCAN and HSE06 on the channel's crystal in our DFT code (4 atoms): 11 s on 16 vCPUs (Intel Xeon).", "melt, quench and vibrations of the glass with PET-MAD, 6 runs (99 atoms): 992 to 2,217 s each on 4 vCPUs (AMD EPYC, Intel Xeon).", "r²SCAN relaxation of the glass in our DFT code, 6 runs (99 atoms): 224 to 645 s each on 16 vCPUs (AMD EPYC, Intel Xeon).", "levels of the glass in our DFT code, once with HSE06 and twice with dielectric-dependent PBE0, 6 runs (99 atoms): 274 to 378 s each on 16 vCPUs (AMD EPYC).", "melt and quench of the insulator on the channel with PET-MAD, 10 runs (281 atoms): 888 to 5,914 s each on 16 vCPUs (AMD EPYC, Intel Xeon).", "r²SCAN relaxation of the stack in our DFT code, 10 runs (371 atoms): 535 to 1,474 s each on 16 vCPUs (AMD EPYC, Intel Xeon)."]}